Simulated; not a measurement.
{"formula": "SrCa2TeO6", "space_group": "P2_1/c", "property": "orbital make-up of the electronic states", "method": {"name": "r²SCAN, with Löwdin's projections of the states", "program": "our DFT code", "known_error": "In our tests on 61 crystals, our DFT code and VASP agreed within 0.05 eV on a centre and 1 point on a share nine times in ten, but another choice of orbitals often changes a share by 10 to 60% of itself, and typically moves a centre by 0.1 eV, or by 0.3 for an early metal's d and 0.7 for a metal's p."}, "notes": ["Our DFT code projects the states on free atoms' orbitals, made orthogonal by Löwdin's method, and our own script averages over energy, so counts and shares are approximate.", "A shell's centre is the mean energy of the middle 80% of its filled states, over all its element's atoms, and its marks are the means around their 10% and 90% points. Its count includes its share of the bonds, so a formally empty shell has one too.", "What a shell has below the lowest energy that is counted, as in the 2s bands of N, O and F, is left out, so its count can be short.", "Energies are from the valence-band top, and states are counted down to −12 eV, or −17 for Te 5s. A shell may have gaps between its marks, so its centre is a mean and needn't be a level. Weight in a distant band can pull a mark far out, and the centre too.", "The shares of the highest filled and the lowest empty state are means over any states that are degenerate with them. Those within 0.3 eV can differ, since a flatter band nearby can outweigh that state.", "The empty d shells of Sr and Ca are projected on for the shares, and not for the counts.", "The d shells of Sr and Ca are wide enough to take in part of the neighbours' states, so their weight in the filled states can be too high.", "These states are calculated without spin–orbit coupling, which would split Te 5p.", "The remaining notes are on the crystal's structure and ground state.", "The gap in r²SCAN is typically 20 to 30% too narrow, by our tests."], "caution": "Some of these results are doubtful; see the notes after them.", "structure": {"cell": {"a": 5.635, "b": 5.996, "c": 9.874, "beta": 123.79}, "sites": [["Sr", "2a", 0, 0, 0], ["Ca", "4e", 0.2191, 0.0453, 0.731], ["Te", "2d", 0.5, 0, 0.5], ["O", "4e", 0.1774, 0.1635, 0.4638], ["O", "4e", 0.2505, 0.7403, 0.4053], ["O", "4e", 0.4102, 0.0897, 0.2875]], "relaxed_in": "r²SCAN", "starting_structure": "a calculated one from the Alexandria database"}, "values": {"filled_shells": {"Te 5s": {"electrons_per_atom": 0.7, "centre_eV": -8.61, "lower_mark_eV": -9.1, "upper_mark_eV": -8.5}, "Te 5p": {"electrons_per_atom": 1.2, "centre_eV": -4.7, "lower_mark_eV": -4.9, "upper_mark_eV": -4.4}, "O 2p": {"electrons_per_atom": 5.2, "centre_eV": -1.81, "lower_mark_eV": -4.5, "upper_mark_eV": -0.4}}, "shares_within_0.3_eV_of_the_valence_band_top_percent": {"O 2p": 96, "Ca 3d": 2, "Sr 4d": 1, "the rest": 2}, "shares_within_0.3_eV_of_the_conduction_band_bottom_percent": {"O 2p": 30, "Te 5s": 20, "Ca 3d": 2, "Sr 4d": 2, "the rest": 46}, "shares_of_the_highest_filled_state_percent": {"O 2p": 97, "Ca 3d": 1, "the rest": 2}, "shares_of_the_lowest_empty_state_percent": {"O 2p": 25, "Te 5s": 17, "the rest": 58}}, "ground_state": {"method": "r²SCAN", "program": "our DFT code", "energy_above_hull_meV_per_atom": 61, "magnetic_order": "none"}, "notes_on_the_results": {"notes": ["The rest of the states lies in shells that aren't named, such as most elements' outer s, or in no orbital, as between the atoms. At the conduction-band bottom it is so large that the named shells are a poor description. Most metals' empty p shells aren't projected on, so their neighbours' counts and shares take in part of that weight."]}, "run_times": {"this_property": ["Our DFT code, r²SCAN single point with density of states, 2 runs (20 atoms, 75 k-points, 700-point k-mesh for the density of states): 41 to 43 s each on 16 vCPUs (AMD EPYC).", "Of these, the runs added for the analysis of the shells (methods run: r²SCAN) used 11 vCPU-minutes.", "Of these, the runs added for the analysis of the band edges (methods run: r²SCAN) used 11 vCPU-minutes.", "A calculation may also rest on runs that weren't added for it."]}}